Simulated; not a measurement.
{"formula": "CuTi2(PO4)3", "space_group": "R-3c", "property": "core-level shift in X-ray photoemission", "of": {"line": "P 2p", "reference": "CoP, in space group 62"}, "method": {"name": "r²SCAN without spin–orbit coupling, with a core electron taken out of one atom in a supercell of 36 atoms, and the valence electrons relaxed (ΔSCF). Our own script subtracts the reference crystal's result", "program": "VASP 6.6.1, with our DFT code and pydefect 0.10.1 for a charged supercell's images", "known_error": "In our tests on 16 lines of oxides with a gap, 11 shifts were 0.4 to 1.5 eV above the measured ones, by 1.1 on average, and the others, which were Ti's and those of the narrow-gap Bi₂O₂Se, were up to 0.8 below them."}, "notes": ["The hole leaves the supercell charged. The screening part includes a correction of +0.59 eV for its periodic images, with the electrons' permittivity of 4.1 to 5.9 that our DFT code gives in r²SCAN.", "Where P is bonded to oxygen or fluorine, as here, its line is less sure than usual. In our tests on oxides, a second code's shifts differed from VASP's by 0.3 to 0.5 eV.", "Counted from the valence band's top, as the known error's measurements of such crystals are too, a shift tells as much of that top as of the atom's charge. Counted from the Fermi level, as most spectra are, the line would lie higher by up to that top's real distance from the conduction band. The top is r²SCAN's, whose error differs between kinds of state, so a small shift between two crystals with unlike tops may be the functional's.", "A positive shift is a higher binding energy than the reference's. The initial-state part is from the level's depth in the ground state, and the screening part is positive where the hole is screened less well than in the reference. Satellites, vibrations and surfaces are left out.", "The level's depth is from the crystal's own cell, and the screening part from two runs of the supercell with the same settings, with the hole and without. There the hole's atom is a species of its own, and the others may have softer PAW files.", "The reference was calculated at its measured structure.", "The remaining notes are on the crystal's structure and ground state.", "r²SCAN binds monovalent Cu in oxides too weakly against divalent Cu and the metal, by about 0.1 eV for each Cu atom in our test against measurement. So it makes Cu₂O unstable against CuO and Cu, though the real one is stable.", "r²SCAN puts Cu's and Ag's filled d levels too high, so such a compound's gap is typically 0.8 to 1.5 eV too narrow, and can close."], "structure": {"cell": {"a": 8.572, "c": 20.879}, "sites": [["Cu", "6b", 0, 0, 0], ["Ti", "12c", 0, 0, 0.1407], ["P", "18e", 0.2891, 0, 0.25], ["O", "36f", 0.0026, 0.1885, 0.19], ["O", "36f", 0.024, 0.1892, 0.9194]], "relaxed_in": "r²SCAN", "starting_structure": "a calculated one from the Materials Project"}, "values": {"binding_energy_from_the_valence_band_top_eV": 133.23, "binding_energy_shift_eV": 3.73, "initial_state_part_eV": 1.51, "screening_part_eV": 2.23, "counted_from": "the valence band's top", "reference_counted_from": "the Fermi level"}, "ground_state": {"method": "r²SCAN", "program": "our DFT code", "energy_above_hull_meV_per_atom": 13, "magnetic_order": "none"}, "run_times": {"this_property": ["Our DFT code, r²SCAN DFPT permittivity and Born charges with their ground state (36 atoms, 4×4×4 k-mesh, further k-points of its own for the field's response): 53 s on 16 vCPUs (AMD EPYC).", "pydefect, image-charge correction: 1 s on 4 vCPUs (Intel Xeon).", "Its runs, timed or not, include those on its reference."]}}